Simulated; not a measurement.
{"title": "Dissociative adsorption, on bare amorphous InGaZnO₄: Hf(NMe₂)₄ dissociates at its bond to NMe₂", "sort": "dissociative adsorption", "process": "Steps of this sort occur in chemical vapour and atomic layer deposition. These molecules and this surface are one of many combinations that were calculated for comparison, and need not be a working process.", "equation": "Hf(NMe₂)₄ → Hf(NMe₂)₃* + NMe₂*", "notation": "A star marks what is bound to the surface. NMe₂ is dimethylamido.", "surface": "bare amorphous InGaZnO₄", "molecules": ["Hf(NMe₂)₄, tetrakis(dimethylamido)hafnium (TDMAH)"], "series": [{"series": "on several surfaces: Hf(NMe₂)₄ dissociates at its bond to NMe₂", "what_changes": "the surface", "here": "bare amorphous InGaZnO₄"}, {"series": "on bare amorphous InGaZnO₄: M(NMe₂)₄ dissociates at its bond to NMe₂", "what_changes": "the central atom M", "here": "Hf"}, {"series": "on bare amorphous InGaZnO₄: HfL₄ dissociates at its bond to L", "what_changes": "the ligand L", "here": "NMe₂"}, {"series": "on bare amorphous InGaZnO₄: Hf(NMe₂)₄ loses one NMe₂ after another, the first as it arrives from the gas", "what_changes": "the number of ligands already lost", "here": 0}], "method": {"slab": "The slab was cut from a glass that the learned potential PET-MAD-S 1.6 quenched from the melt, and that r²SCAN+rVV10 relaxed to zero stress. Its lower part is held, and carries three split water molecules. That potential placed the water, and annealed the slab, and r²SCAN+rVV10 then chose among several forms. This is one patch of 1.2 nm² of one glass, whose sites differ from each other and from other patches'. For this record DFT relaxed all but the 49 held atoms of the slab's 93 (Ga₁₂In₁₂Zn₁₂H₆O₅₁), in a periodic cell of 10.83 by 10.76 Å at 88° (1.16 nm²) that is 30 Å high. Any DFT that went into making the slab beforehand, as for its lattice constants, was done in our DFT code, another plane-wave PAW code.", "dft": "Plane-wave PAW DFT in VASP 6.6.1, with a cutoff of 500 eV, the Γ point alone, Gaussian smearing of 0.01 eV and a dipole correction. Each gas is one molecule in a box, at the same cutoff. The PAW datasets are VASP's C_GW_new, Ga_d, H_GW, Hf_sv_GW, In_d, N_GW_new, O_GW_new and Zn_GW, whose projectors are applied in real space on slabs. Structures were converged on r²SCAN+rVV10's own forces, to 0.03 eV/Å unless a doubt says otherwise, by our optimiser, in which a learned potential only chooses the next point, or for some of this step's minima by a preconditioned L-BFGS on DFT's forces alone. Each energy is then a single point from a fresh start, with its total moment held at a whole number. Where a closed shell on a slab had orbitals that polarise easily, or a narrow gap, a start with opposed moments was tried too, and a triplet if that won, if the gap was narrow or, in r²SCAN+rVV10, if one atom had filled and empty levels close together. A molecule with a small gap was tried at other total moments. Other methods began from r²SCAN+rVV10's moments, and on a slab kept an open shell's total. The lowest state is given, and that search can miss a lower one. The values in HSE06-D3(BJ), rev-vdW-DF2 and RPBE are such single points on r²SCAN+rVV10's structures, and not those methods' own minima or saddles. RPBE has no dispersion term, so can put a state that dispersion binds, as it does a large adsorbed molecule, far too high. Short launches in RPBE start each run, seed its spins, and print the charges of r²SCAN+rVV10's orbitals, which they then hold still. Their energies and forces, of which VASP can warn, aren't used.", "search": "Paths were searched with the potential PET-MAD (PET-MAD-S 1.6, learned from r²SCAN without spin), with D3(BJ) added. From 16 choices of reacting atoms it relaxed 224 poses with the bonds half made, tried to climb from 36 of them to saddles, and drove the bonds from 20 other starts, and found 18 paths, repeats included. The choices were of these sorts: with the molecule's Hf brought to an O atom bonded to two Ga, and its N to a Zn atom bonded to three O; with the molecule's Hf brought to an O atom bonded to one Ga and one In, and its N to an In atom bonded to four O, across the bond between those; with the molecule's Hf brought to an O atom bonded to one Ga and one In, and its N to a Ga atom bonded to four O; with the molecule's Hf brought to an O atom bonded to two Ga, and its N to a Ga atom bonded to four O, across the bond between those; with the molecule's Hf brought to an O atom bonded to two Ga and one Zn, and its N to a Zn atom bonded to three O, across the bond between those; with the molecule's Hf brought to an O atom bonded to three Zn, and its N to a Zn atom bonded to three O, across the bond between those; with the molecule's Hf brought to an O atom bonded to one Ga and one In, and its N to a Ga atom bonded to four O, across the bond between those; with the molecule's Hf brought to an O atom bonded to one Ga, one In and one Zn, and its N to a Zn atom bonded to three O, across the bond between those. A second learned potential made 187 further searches for saddles and relaxed 200 poses of the adsorbed gas. 2 of the lowest paths were then tried in DFT. A path, or another reaction altogether, may exist."}, "known_errors": ["This sort of step missed our check against measurements. Against 2 measured activation energies of water's and methanol's sticking on Si(001), with zero-point terms added, r²SCAN+rVV10 was off by 0.45 eV on average (123% of their mean size), and too low in each. On the same structures the error was 0.27 eV (74%) in HSE06-D3(BJ), 0.33 eV (92%) in rev-vdW-DF2, 0.15 eV (40%) in RPBE. An apparent activation energy of sticking is only a rough measure of the saddle's energy from the gas. No precursor was checked. These checks, and any counts of repeated searches, are from calculations in our DFT code, another code. On our DFT code's structures for 81 cases, VASP's barriers and energies differed from that code's by a mean 0.016 eV in r²SCAN+rVV10 (1.4% of their mean size), by 0.009 eV or less in HSE06-D3(BJ) and RPBE (under 1%), and by 0.031 eV in rev-vdW-DF2 (3%). In the 38 quickest of 64 cases that were repeated whole, r²SCAN+rVV10's values differed by a median 0.013 eV (1%). But three of those searches ended with another path or site, and had values up to fourfold, or 1.5 eV, apart.", "In 97 random steps of this kind, searched with one potential, a second search with twice the tries found a path more than 0.1 eV lower, or one with no barrier, in 16, where barriers averaged 0.9 eV. Three slower ones hadn't ended, and neither search can find a mechanism that wasn't among its routes.", "In our DFT code, a finer k-mesh moved barriers and reaction energies by under 0.01 eV on average (under 1%), and by 0.17 eV at most.", "Energies are electronic ones, extrapolated to no smearing, with no zero-point, thermal or entropy terms and no spin–orbit coupling. They hold for this slab and coverage, and the slab's size wasn't varied for this case."], "doubts": ["Some of these results are doubtful; see the notes after them."], "reacting_bonds": {"where_the_product's_search_began": "with the molecule's Hf brought to an O atom bonded to two Ga, and its N to a Ga atom bonded to four O, across the bond between those", "bonds_to_form": ["Hf94–O66", "N96–Ga81"], "bonds_to_break": ["Hf94–N96"], "bonds_free_to_break_or_stay": ["O66–Ga81"]}, "outcome": "No path for this step was found, so the barrier is unknown. One search ended thus: “The search hadn't ended after 109 DFT calculations.” The surface after the step is the product that the potential put first, relaxed by DFT. The lowest product found is another.", "values": [{"quantity": "barrier", "definition": "No path was found.", "eV": null}, {"quantity": "adsorption energy", "definition": "The energy of the adsorbed complex less that of the reactants apart. It's negative where the gas binds, before it reacts. Places near the reacting sites were searched, and DFT also began from the lowest pose of a separate search over the whole face.", "eV": {"r²SCAN+rVV10": -4.49, "HSE06-D3(BJ)": -4.25, "rev-vdW-DF2": -3.69, "RPBE": -0.47}, "agreement": "The slab's 3 methods with dispersion agree on the sign, and span 0.80 eV, or 18% of r²SCAN+rVV10's value. RPBE, without dispersion, has the same sign as r²SCAN+rVV10."}, {"quantity": "reaction energy", "definition": "The energy of the surface after the step less that of the reactants apart. It's negative where the step releases energy.", "eV": {"r²SCAN+rVV10": -4.37, "HSE06-D3(BJ)": -4.31, "rev-vdW-DF2": -3.75, "RPBE": -1.34}, "agreement": "The slab's 3 methods with dispersion agree on the sign, and span 0.62 eV, or 14% of r²SCAN+rVV10's value. RPBE, without dispersion, has the same sign as r²SCAN+rVV10."}, {"quantity": "reaction energy to the lowest product found", "definition": "The same equation's energy, to the lowest product found, which DFT relaxed from a like state that this or another case had reached on the same face. This case's series take this value. In it Zn62 is bonded to O71, N114, O80 and O66; In63 is bonded to O76, O82, O68, N123 and O72; Ga70 is bonded to O77, O74, O79 and N96; O74 is bonded to Ga70 and Hf94; Ga81 is bonded to O67, O69, O66 and N96; O82 is bonded to Ga84, Hf94 and In63; Hf94 is bonded to O74, N105, O82, N114 and N123; N96 is bonded to C97, C95, Ga81 and Ga70; N114 is bonded to C113, C115, Zn62 and Hf94; N123 is bonded to C124, C122, In63 and Hf94. It's the lower of the two in r²SCAN+rVV10, but in RPBE the product of the plain reaction energy lies lower.", "eV": {"r²SCAN+rVV10": -4.73, "HSE06-D3(BJ)": -4.47, "rev-vdW-DF2": -4.08, "RPBE": -1.19}, "agreement": "The slab's 3 methods with dispersion agree on the sign, and span 0.65 eV, or 14% of r²SCAN+rVV10's value. RPBE, without dispersion, has the same sign as r²SCAN+rVV10."}], "notes": ["HSE06-D3(BJ)'s exact exchange is on VASP's coarser grid (PRECFOCK = Fast). "], "states": {"about": "All of these are r²SCAN+rVV10's, unless a key names another method. An atom's number is its place in the cell, and a bonded neighbour is any atom within about 1.3 times the sum of the covalent radii, which at a saddle can be a mere contact. Energies count from the surface before the step, with any arriving gas far away. A slab's gap and edges are those of the whole thin slab at its k-points, surface states and underside included, so they aren't the material's own. Where a molecule has no bound empty level, its LUMO is a state of its box. The dipole is the whole cell's, and is positive where its positive end is on top. Bader's charges are from VASP's smooth valence density, in basins that critic2 found, and in tests lay up to 0.23 e from those of our DFT code (about 6% of Si's, and 10% of H's). ", "in_order": [{"state": "the surface before the step", "is": "a minimum", "lengths_Å": {"O66–Ga81": 1.82}, "bonded_neighbours_Å": {"O66": "Ga81 1.82, Ga83 1.83", "Ga81": "O66 1.82, O67 1.87, O79 1.90, O69 1.90"}, "bader_charges_e": {"O66": -1.18, "Ga81": 1.88}, "gap_eV": {"r²SCAN+rVV10": 1.92, "HSE06-D3(BJ)": 2.99}, "band_edges_from_the_vacuum_eV": {"r²SCAN+rVV10": {"highest_filled": -7.24, "lowest_empty": -5.32}, "HSE06-D3(BJ)": {"highest_filled": -8.03, "lowest_empty": -5.04}}, "dipole_e_Å": -1.21}, {"state": "the arriving gas", "is": "a molecule of HfC₈H₂₄N₄", "lengths_Å": {"Hf94–N96": 2.04}, "bonded_neighbours_Å": {"Hf94": "N105 2.03, N123 2.03, N114 2.04, N96 2.04", "N96": "C97 1.45, C95 1.45, Hf94 2.04"}, "bader_charges_e": {"Hf94": 2.32, "N96": -1.31}, "homo_lumo_gap_eV": {"r²SCAN+rVV10": 4.39, "HSE06-D3(BJ)": 4.76}}, {"state": "the adsorbed complex", "is": "a minimum off the path, the lowest that was found with the gas whole, which may lie at another site", "energy_eV": -4.49, "lengths_Å": {"Hf94–N96": 2.29, "Hf94–O82": 2.03, "N114–In63": 2.2}, "bonded_neighbours_Å": {"In63": "O76 2.00, O68 2.08, O82 2.23, O72 2.33, N114 2.20", "O82": "Ga84 1.83, Hf94 2.03, In63 2.23", "Hf94": "O82 2.03, O74 2.26, N123 2.05, N105 2.27, N96 2.29, N114 2.40", "N96": "C97 1.47, C95 1.48, Ga70 2.05, Hf94 2.29", "N114": "C115 1.47, C113 1.48, In63 2.20, Hf94 2.40"}, "bader_charges_e": {"In63": 1.82, "O82": -1.28, "Hf94": 2.53, "N96": -1.27, "N114": -1.26, "sum over the atoms from the gas": 0.34}, "gap_eV": {"r²SCAN+rVV10": 1.16, "HSE06-D3(BJ)": 2.03}, "dipole_e_Å": -0.23, "other_bonds_since_the_reactants": "Zn62–N105, In63–N114, Ga70–N96, O74–Hf94 and O82–Hf94 formed"}, {"state": "the surface after the step", "is": "a minimum", "energy_eV": -4.37, "lengths_Å": {"Hf94–O66": 1.89, "N96–Ga81": 1.88, "Hf94–N96": 5.25, "O66–Ga81": 4.37}, "bonded_neighbours_Å": {"O66": "Ga83 1.82, Hf94 1.89", "Ga81": "O67 1.83, O79 1.90, O69 1.93, N96 1.88", "Hf94": "O66 1.89, O61 2.17, N114 2.06, N105 2.26, N123 2.28", "N96": "C97 1.44, C95 1.46, Ga81 1.88"}, "bader_charges_e": {"O66": -1.23, "Ga81": 1.85, "Hf94": 2.47, "N96": -1.25, "sum over the atoms from the gas": 0.27}, "gap_eV": {"r²SCAN+rVV10": 1.07, "HSE06-D3(BJ)": 2.02}, "band_edges_from_the_vacuum_eV": {"r²SCAN+rVV10": {"highest_filled": -4.87, "lowest_empty": -3.8}, "HSE06-D3(BJ)": {"highest_filled": -5.52, "lowest_empty": -3.49}}, "dipole_e_Å": -0.23, "other_bonds_since_the_reactants": "O61–Hf94, In63–N123, In64–O72 and Zn73–N105 formed, and In63–O72 and Zn73–O80 parted"}]}, "structures": {"about": "Positions in Å of the reacting groups and the atoms that hold them, with the vacuum along +z. The slab is periodic in its plane, so two bonded atoms may be printed a cell apart. The minima and saddles are r²SCAN+rVV10's.", "the surface before the step": "O61 13.35 8.74 15.68; In63 12.79 3.08 16.27; O66 7.39 7.85 17.01; O67 8.36 7.85 14.57; O69 10.45 6.85 16.50; Zn73 11.67 8.04 15.85; O79 8.85 4.96 15.85; Ga81 8.59 6.81 16.11; Ga83 7.02 8.88 15.55", "the surface after the step": "O61 2.81 9.02 15.86; In63 2.48 13.17 16.52; O66 5.63 9.38 16.85; O67 8.04 7.82 15.03; O69 11.01 6.66 15.93; Zn73 1.65 7.56 16.53; O79 9.11 4.93 15.85; Ga81 9.09 6.81 16.14; Ga83 6.81 9.17 15.49; Hf94 3.93 9.42 17.68; C95 8.98 6.34 18.91; N96 8.75 7.36 17.90; C97 9.45 8.57 18.24; H98 10.05 6.10 19.06; H99 8.58 6.67 19.88; H100 8.47 5.41 18.64; H101 9.12 8.95 19.22; H102 9.26 9.36 17.50; H103 10.56 8.45 18.31; C104 2.55 6.81 19.20; N105 3.01 7.37 17.93; C106 4.08 6.47 17.40; H107 3.38 6.73 19.92; H108 1.78 7.45 19.65; H109 2.12 5.82 19.05; H110 4.41 6.80 16.41; H111 3.74 5.43 17.32; H112 4.96 6.50 18.07; C113 3.82 9.30 20.85; N114 4.60 9.33 19.63; C115 6.01 9.19 19.95; H116 2.75 9.38 20.66; H117 4.10 10.14 21.51; H118 3.99 8.38 21.42; H119 6.62 9.15 19.05; H120 6.36 10.02 20.58; H121 6.19 8.26 20.52; C122 3.37 12.21 19.06; N123 2.82 11.40 17.94; C124 1.46 10.94 18.31; H125 4.36 12.58 18.78; H126 2.73 13.08 19.26; H127 3.45 11.63 19.99; H128 0.97 10.47 17.45; H129 1.46 10.21 19.14; H130 0.82 11.78 18.63"}, "notes_on_the_results": {"doubts": ["By the surface after the step, In64–O72 formed too. The equation doesn't show that, and the energies include it."]}, "run_times": ["search for the step's paths with the learned potential PET-MAD and D3(BJ) (130 atoms): 7,294 s on 16 vCPUs (AMD EPYC).", "first guesses at the step's saddles with the learned potential PET-MAD and D3(BJ) (130 atoms): 987 s on 16 vCPUs (AMD EPYC).", "searches for saddles and their ends with a learned potential, and not DFT, 3 runs (130 atoms): 47 to 426 s each on one shared H100.", "turning groups about their bonds, with no energies: 3 s on 4 vCPUs (AMD EPYC).", "relaxations with a learned potential, and not DFT, 2 runs (130 atoms): 49 to 72 s each on one shared H100.", "checks of the proposed structures with the learned potential PET-MAD and D3(BJ), 2 runs (130 atoms): 21 to 353 s each on 8 vCPUs (AMD EPYC).", "r²SCAN+rVV10 relaxation in VASP, with the learned potential PET-MAD choosing the steps, 11 runs (93 to 130 atoms): 1,095 to 3,975 s each on 32 vCPUs (AMD EPYC, Intel Xeon).", "r²SCAN+rVV10 single point in VASP, after a rough start in RPBE, 12 runs (93 to 130 atoms): 965 to 11,356 s each on 32 vCPUs (AMD EPYC, Intel Xeon).", "r²SCAN+rVV10 relaxation of a molecule in VASP, with the learned potential PET-MAD choosing the steps, 3 runs (37 atoms): 3,322 to 5,368 s each on 8 vCPUs (AMD EPYC).", "r²SCAN+rVV10 single point of a molecule in VASP, after a rough start in RPBE (37 atoms): 331 s on 8 vCPUs (AMD EPYC).", "r²SCAN+rVV10 search for saddles and their ends in VASP, with the learned potential PET-MAD choosing the steps (130 atoms): 86,548 s on 32 vCPUs (Intel Xeon).", "search for the lowest product with the learned potential PET-MAD and D3(BJ) (130 atoms): 778 s on 16 vCPUs (AMD EPYC).", "r²SCAN+rVV10 relaxation in VASP, by a preconditioned L-BFGS, 2 runs (130 atoms): 3,527 to 5,039 s each on 32 vCPUs (AMD EPYC).", "rev-vdW-DF2 single point in VASP, after a rough start in RPBE, 4 runs (93 to 130 atoms): 734 to 2,666 s each on 16 vCPUs (AMD EPYC).", "RPBE single point in VASP, after a rough start in RPBE, 4 runs (93 to 130 atoms): 779 to 1,545 s each on 16 vCPUs (AMD EPYC).", "HSE06-D3(BJ) single point in VASP, after a rough start in RPBE, 4 runs (93 to 130 atoms): 851 to 4,248 s each on 32 vCPUs (AMD EPYC, Intel Xeon).", "rev-vdW-DF2 single point of a molecule in VASP, after a rough start in RPBE (37 atoms): 6,854 s on 8 vCPUs (Intel Xeon).", "RPBE single point of a molecule in VASP, after a rough start in RPBE (37 atoms): 2,808 s on 8 vCPUs (Intel Xeon).", "HSE06-D3(BJ) single point of a molecule in VASP, after a rough start in RPBE (37 atoms): 246 s on 8 vCPUs (AMD EPYC).", "r²SCAN+rVV10 force constants by finite differences in VASP, 3 runs (93 to 130 atoms): 6,572 to 29,621 s each on 32 vCPUs (AMD EPYC, Intel Xeon).", "r²SCAN+rVV10 force constants by finite differences in VASP (37 atoms): 7,060 s on 8 vCPUs (AMD EPYC)."]}